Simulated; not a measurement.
{"formula": "NbWRhIr", "space_group": "I-4m2", "property": "Mössbauer parameters", "of": {"nucleus": "193Ir"}, "method": {"name": "r²SCAN", "program": "dft", "known_error": "These runs use's own PAW data, which differ from the ground state's."}, "notes": ["Spin–orbit coupling is left out, which can move the gradients at and beside W and Ir. In our tests it moved some heavy elements' by next to nothing, and Bi's in Bi₂Se₃ by over half."], "values": {"sites": {"Ir": {"isomer_shift_mm_per_s": 1.19, "quadrupole_splitting_mm_per_s": -0.12, "Vzz_1e21_V_per_m2": -0.76, "asymmetry": 0, "Vzz_axis": "along c"}}}, "structure": {"cell": {"a": 3.956, "c": 7.778}, "sites": [["Nb", "2a", 0, 0, 0], ["W", "2b", 0, 0, 0.5], ["Rh", "2c", 0, 0.5, 0.25], ["Ir", "2d", 0, 0.5, 0.75]], "relaxed_in": "r²SCAN", "starting_structure": "a calculated one from the Alexandria database"}, "ground_state": {"method": "r²SCAN", "program": "dft", "energy_above_hull_meV_per_atom": 85, "magnetic_order": "none"}, "notes_on_the_results": {"notes": ["The parameters are for atoms at rest. Velocities are for the γ ray of 73 keV. The splitting has the sign of eQVzz, for the ground level's tabulated quadrupole moment Q of +751 mb (Stone, IAEA, INDC(NDS)-0833, 2021).", "At Ir, a coarser mesh of k-points changes the quadrupole splitting by 0.01 mm/s.", "By Löwdin's projections in the DFT code, Ir's d orbitals hold 7.87 electrons, and dxy + dx²−y² − (dxz + dyz)/2 − dz² is +0.06, with z along the axis of Vzz. These counts move charge from anions to cations, so they compare only between sites with like neighbours, and to about 0.03 electron. A positive imbalance makes Vzz more positive, but uneven p orbitals, which aren't counted, often outweigh it.", "The isomer shift is against Ir metal, from the density at the nucleus by a straight line that is fitted to the measured shifts of 7 sites. So few sites make the known error itself unsure, and five of them are complex ions, which we calculated in salts of our own choice."]}, "run_times": {"this_property": ["r²SCAN single point with electric field gradients (4 atoms, 16,000 k-points): 4.6 min on 4 vCPUs (Intel Xeon).", "r²SCAN single point with electric field gradients on a coarser k-mesh as a check (4 atoms, 6,615 k-points): 1.7 min on 4 vCPUs (Intel Xeon).", "r²SCAN single point (4 atoms, 3,456 k-points): 39 s on 4 vCPUs (Intel Xeon).", "Together these used 28 vCPU-minutes."]}}